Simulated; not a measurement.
{"material": "amorphous Si₂₉Te₃₉S₃₂", "nominal_atomic_percent": {"S": 32.0, "Si": 29.0, "Te": 39.0}, "how_its_cells_were_made": "A learned potential (a NEP) cooled 6 melts of about 100 atoms (starting temperature 1200 K) at 0.7 K/ps, under 0.3 GPa, and another, PET-MAD, annealed them. VASP, in r²SCAN+rVV10 without spin, then relaxed each glass's atoms and volume at 0 K. The melts were cooled under a load, which was chosen to bring six trial glasses near their measured densities. So fast a quench leaves more disorder than a real glass has, and the composition may really crystallise or unmix.", "cell": "Number 1 of 6. One cell's values scatter about the glass's.", "atoms_in_the_cell": {"S": 32, "Si": 29, "Te": 39}, "structure": {"method": "A learned potential's quench, last relaxed in r²SCAN+rVV10 by our DFT code.", "cubic_cell_side_angstrom": 14.863, "positions_angstrom": {"S": [[11.3, 13.93, 1.27], [2.16, 10.0, 0.9], [5.7, 5.61, 1.01], [0.1, 7.47, 2.26], [8.23, 13.85, 14.33], [2.46, 0.59, 11.1], [9.2, 7.93, 0.0], [0.72, 12.4, 10.34], [9.69, 7.24, 11.45], [10.56, 14.6, 11.83], [1.81, 2.17, 14.43], [11.7, 8.49, 2.48], [3.24, 7.31, 2.92], [6.46, 7.54, 3.77], [2.14, 9.41, 6.43], [14.83, 8.11, 9.07], [0.1, 3.28, 11.88], [4.38, 10.58, 3.67], [6.07, 9.98, 6.24], [8.77, 0.36, 2.84], [7.39, 8.99, 9.21], [9.56, 10.49, 6.75], [0.05, 0.13, 1.9], [5.52, 9.02, 0.72], [8.16, 7.19, 6.64], [12.3, 6.13, 14.81], [11.49, 6.86, 8.57], [13.16, 6.75, 11.62], [2.32, 12.89, 7.13], [14.17, 10.89, 7.03], [13.18, 2.63, 0.05], [9.66, 1.89, 14.61]], "Si": [[4.15, 10.46, 1.53], [4.62, 5.93, 14.04], [10.04, 1.31, 10.45], [10.29, 8.47, 13.11], [0.6, 14.45, 10.89], [5.19, 7.39, 2.07], [12.51, 7.74, 13.42], [1.98, 7.91, 1.33], [10.8, 7.05, 1.16], [7.87, 9.25, 7.14], [14.73, 1.99, 13.59], [2.56, 12.36, 9.2], [13.65, 9.07, 1.73], [3.82, 14.23, 9.97], [13.58, 6.6, 8.14], [10.85, 14.74, 3.2], [6.26, 9.67, 4.14], [11.56, 7.69, 10.53], [14.02, 2.07, 1.96], [8.91, 11.92, 5.26], [9.46, 0.08, 0.85], [0.17, 8.93, 7.1], [6.92, 7.03, 8.38], [5.52, 5.36, 11.08], [1.21, 11.33, 6.19], [2.46, 2.41, 3.79], [9.01, 0.55, 13.07], [13.55, 2.88, 10.3], [1.89, 0.41, 0.81]], "Te": [[2.57, 2.34, 7.72], [4.12, 4.17, 4.49], [8.27, 10.8, 3.09], [10.05, 10.86, 12.43], [14.25, 14.4, 13.12], [3.82, 0.78, 2.34], [5.86, 7.44, 12.43], [1.1, 12.2, 3.83], [10.79, 5.67, 4.82], [9.53, 5.28, 2.38], [4.34, 11.02, 12.07], [14.35, 4.21, 8.28], [8.0, 13.7, 8.49], [12.0, 10.21, 10.58], [5.7, 13.31, 11.37], [10.25, 0.47, 8.11], [13.9, 9.68, 14.16], [2.23, 13.22, 14.26], [12.25, 1.92, 3.75], [1.33, 1.1, 5.65], [4.51, 6.85, 7.62], [11.21, 3.48, 11.0], [13.54, 11.14, 3.19], [3.47, 5.31, 9.66], [7.12, 13.58, 5.94], [0.73, 3.89, 2.7], [13.81, 0.59, 9.27], [4.81, 3.71, 12.83], [7.61, 4.98, 9.69], [9.94, 3.41, 6.17], [4.87, 0.88, 8.23], [7.66, 1.69, 11.3], [2.15, 6.41, 14.17], [14.03, 7.1, 5.73], [4.79, 12.59, 0.4], [11.12, 13.2, 5.16], [7.23, 3.52, 6.54], [6.42, 2.8, 3.95], [3.68, 10.16, 9.52]]}}, "density": {"method": "The volume that VASP's r²SCAN+rVV10 gave after the learned potential's quench.", "known_error": "It was about 4% under the measured density in 32 chalcogenide glasses and films.", "g_per_cm3": 3.45}, "thermal_conductivity": {"method": "Calculated by the harmonic theory of Allen and Feldman, in r²SCAN+rVV10 without spin, by our plane-wave PAW DFT code. That relaxed the cell's atoms again at its volume, to 0.003 eV/Å, and found its force constants by perturbation theory, at 300 eV and Γ. They were interpolated to 4×4×4 wavevectors, with the long-ranged forces of the Born charges. A mode's diffusivity sums its couplings to the others by the heat flux, and we gave that sum's delta function a Gaussian's standard deviation of 0.53 meV, which is four spacings of the lower half of the modes. The modes have Bose–Einstein statistics, and the structure is frozen at every temperature. Anharmonicity, the long free paths of sound waves, any electrons' heat and a film's interfaces are left out.", "known_error": "It usually reads low, and it failed its check on changes. For about 35 chalcogenide glasses and films at room temperature, it gave a median of about 0.75 of the measured value, and 0.6 to 1.15 for eight in ten. Most bulk selenides read about 0.7, as did Ge₂Sb₂Te₅, the best-measured film, while one laboratory's films and two Te-rich glasses mostly read high. It followed the changes among bulk Ge–Ga–Se glasses, but among like tellurides it did worse than assuming none. Other temperatures are unchecked, and many such glasses soften or crystallise below 600 K.", "at_300_k_w_per_m_k": 0.119, "along_x_y_and_z_at_300_k_w_per_m_k": [0.104, 0.103, 0.151], "by_temperature_w_per_m_k": {"100 K": 0.102, "150 K": 0.11, "200 K": 0.114, "250 K": 0.117, "300 K": 0.119, "400 K": 0.122, "500 K": 0.123, "600 K": 0.124}}, "dielectric_response": {"method": "Perturbation theory in r²SCAN+rVV10 by our DFT code, on one shifted k-point, with the ions' part from the harmonic modes at Γ. One soft mode can dominate that part in a cell.", "known_error": "These weren't checked against measurements, and defect levels in a quenched cell's gap can inflate them. In 99 chalcogenide cells the electronic constant was a median 6% above that of a method in VASP, and the static one 9%.", "electronic_dielectric_constant": 5.75, "static_dielectric_constant": 7.32, "mean_born_charges_e": {"S": -1.49, "Si": 2.29, "Te": -0.48}}, "run_times": ["r²SCAN+rVV10 relaxation, perturbation theory with a field and Allen–Feldman sums in our DFT code (100 atoms): 673 s on 16 vCPUs (AMD EPYC)."]}